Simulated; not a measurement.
{"formula": "Zn2SeS", "space_group": "P3m1", "property": "shifts of the vibrations at Γ with pressure", "method": {"name": "harmonic modes at Γ, from force constants by perturbation theory in r²SCAN, in cells with 2% less and more volume, with the shape and atoms relaxed", "program": "The DFT code, with our own scripts for the modes and their slopes", "known_error": "In our tests on 14 insulators without moments, half of 62 measured slopes, all under 10 cm⁻¹ per GPa, were met within 0.4, and nine in ten within 1.1."}, "notes": ["A Grüneisen parameter is −d ln ν/d ln V, and a slope is that times the frequency over the bulk modulus, both at zero pressure and 0 K.", "In our tests, two codes' Grüneisen parameters differed by up to 0.15 for lines above 170 cm⁻¹, and mostly by up to 0.4 for those from 90 to 150, and none under 90 was compared. For a line near 90 cm⁻¹ that pressure softens fast, they were −5.9 and −4.4.", "Polar modes are taken at their transverse frequencies.", "The remaining notes are on the crystal's structure and ground state.", "The gap in r²SCAN is typically 20 to 30% too narrow, by our tests."], "caution": "The crystal's structure or ground state is in some doubt; see the notes after the results.", "structure": {"cell": {"a": 3.903, "c": 6.411}, "sites": [["Zn", "1a", 0, 0, 0], ["Zn", "1b", "1/3", "2/3", 0.4775], ["Se", "1a", 0, 0, 0.6166], ["S", "1b", "1/3", "2/3", 0.1136]], "relaxed_in": "r²SCAN", "starting_structure": "a calculated one from the Open Quantum Materials Database"}, "values": {"highest_mode_slope_cm-1_per_GPa": 6.6, "highest_mode_gruneisen_parameter": 1.54, "least_gruneisen_parameter_of_modes_from_50_cm-1": -1.2, "modes": [{"frequency_cm-1": 63, "symmetry": "E", "allowed_in": "Raman and infrared", "gruneisen_parameter": -1.2, "slope_cm-1_per_GPa": -1.1, "kinetic_energy_and_motion": "Zn 66%, Se 19%"}, {"frequency_cm-1": 187, "symmetry": "A1", "allowed_in": "Raman and infrared", "gruneisen_parameter": 0.88, "slope_cm-1_per_GPa": 2.3, "kinetic_energy_and_motion": "Zn 93%"}, {"frequency_cm-1": 209, "symmetry": "A1", "allowed_in": "Raman and infrared", "gruneisen_parameter": 1.79, "slope_cm-1_per_GPa": 5.3, "kinetic_energy_and_motion": "Se 60%, Zn 40%; stretches Zn–Se"}, {"frequency_cm-1": 216, "symmetry": "E", "allowed_in": "Raman and infrared", "gruneisen_parameter": 1.61, "slope_cm-1_per_GPa": 4.9, "kinetic_energy_and_motion": "Zn 52%, Se 48%; stretches Zn–Se"}, {"frequency_cm-1": 259, "symmetry": "E", "allowed_in": "Raman and infrared", "gruneisen_parameter": 2.02, "slope_cm-1_per_GPa": 7.4, "kinetic_energy_and_motion": "S 72%, Zn 28%; stretches Zn–S"}, {"frequency_cm-1": 301, "symmetry": "A1", "allowed_in": "Raman and infrared", "gruneisen_parameter": 1.54, "slope_cm-1_per_GPa": 6.6, "kinetic_energy_and_motion": "S 82%; stretches Zn–S"}], "bulk_modulus_GPa": 71, "percent_change_of_axes_for_1_percent_of_volume": {"a": 0.35, "c": 0.3}}, "ground_state": {"method": "r²SCAN", "program": "dft", "energy_above_hull_meV_per_atom": 16, "magnetic_order": "none"}, "notes_on_the_results": {"notes": ["A separate calculation of its harmonic spectrum, by frozen waves, found no imaginary mode at its own wavevectors.", "The remaining notes are on the crystal's structure and ground state.", "Another structure of this formula, one from the Materials Project in space group P-4m2, lies 6 meV per atom below the crystal."]}, "run_times": {"this_property": ["r²SCAN relaxation in a fixed cell, 5 runs (4 atoms, 450 k-points): from 7 s (2 steps) to 15 s (4 steps) on 4 vCPUs (AMD EPYC), summing to 54 s.", "r²SCAN DFPT Γ-point phonons with their ground state, 3 runs (4 atoms, 240 k-points): 27 s each on 4 vCPUs (AMD EPYC), summing to 81 s.", "Together these used 9.0 vCPU-minutes."]}}